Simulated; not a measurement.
{"formula": "K2Ho2PaS6", "space_group": "C2/m", "property": "band gap", "method": {"name": "HSE06, without phonons or spin–orbit coupling", "program": "our DFT code", "known_error": "We have no test on such magnets, and in our tests on four magnetic dioxides of actinides HSE06 missed the measured gap by 0.3 eV on average."}, "notes": ["The least direct gap is taken within one spin.", "Real 4f levels can lie within the gap, and absorb light below it.", "HSE06 with spin–orbit coupling isn't set up here for magnets.", "Spin–orbit coupling, which is left out, splits a partly filled f shell, and may change this gap markedly.", "Coordinates of k are in the reciprocal axes of the conventional cell.", "The remaining notes are on the crystal's structure and ground state.", "Few compounds of Pa have been made, so a missing competing phase is likelier than usual.", "Ho is calculated as trivalent, with its 4f electrons held in the core, so their moment and levels are left out. Its PAW file is pslibrary's, regenerated with an added f projector that was set by agreement with VASP.", "A partly filled 5f shell has several states in r²SCAN, and a calculation can end in one that is up to 0.1 eV per atom above the lowest, with another gap and another ranking of the magnetic orders.", "r²SCAN puts the filled 5f levels of protactinium too high and the empty ones too low, so the real gap may be much wider than r²SCAN's.", "The ground state's values with spin–orbit coupling are our DFT code's without it, plus the changes that VASP finds in r²SCAN, since our DFT code can't add it with our PAW files that hold 4f electrons in the core.", "r²SCAN+rVV10 can choose the wrong magnetic order, or give one to a crystal that really has none."], "caution": "The crystal's structure or ground state is in some doubt; see the notes after the results.", "values": {"band_gap_eV": 1.95, "gap_type": "indirect, but nearly direct", "valence_top_at": "zone-boundary point k = (0, 1, 0)", "conduction_bottom_at": "zone-boundary point k = (0.5, 0.5, −0.5)", "least_direct_gap_eV": 1.97, "least_direct_gap_at": "zone-boundary point k = (0.5, 0.5, −0.5)", "band_gap_with_spin_orbit_eV": null}, "structure": {"cell": {"a": 6.918, "b": 11.991, "c": 7.735, "beta": 107.44}, "sites": [["K", "4g", 0, 0.1678, 0], ["Ho", "4h", 0, 0.3339, 0.5], ["Pa", "2c", 0, 0, 0.5], ["S", "4i", 0.2657, 0, 0.3005], ["S", "8j", 0.2324, 0.1677, 0.699]], "relaxed_in": "r²SCAN+rVV10", "starting_structure": "a calculated one from the Alexandria database"}, "ground_state": {"method": "r²SCAN+rVV10", "program": "our DFT code", "energy_above_hull_meV_per_atom": 25, "band_gap_eV": 0.65, "band_gap_with_spin_orbit_eV": 0.57, "magnetic_order_without_4f_moments": "ferromagnetic", "kind_of_order_is_decided_in_this_method": false}, "notes_on_the_results": {"notes": ["Both edges belong to the majority spin.", "The remaining notes are on the crystal's structure and ground state.", "The ground state's moments on protactinium are the spins alone, without the orbital moments that spin–orbit coupling brings. The real moments on protactinium, and their order, may be quite different, or they may vanish.", "The magnetic order is undecided, since the lowest states are too close to rank with confidence."]}, "run_times": {"this_property": ["Our DFT code, HSE06 single point with band energies, 2 runs (11 atoms, 3×3×3 k-mesh, bands at 5 k-points, spin-polarised): 3.7 to 3.9 min each on 16 vCPUs (Intel Xeon).", "Our DFT code, PBEsol+U single point, 2 runs (11 atoms, 12 k-points, spin-polarised): 10 s to 1.7 min each on 4 vCPUs (Intel Xeon).", "Our DFT code, PBEsol+U search for the lowest filling of the orbitals (11 atoms, 12 k-points, spin-polarised, light settings): 16 s on 4 vCPUs (Intel Xeon).", "Together these used 2.2 vCPU-hours."]}}